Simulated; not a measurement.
{"formula": "Sr3As2", "space_group": "Pnma", "property": "Seebeck coefficient against doping and temperature", "of": {"carriers": "electrons"}, "method": {"name": "Boltzmann equation at a constant relaxation time, on HSE06's bands with spin–orbit coupling, as our own script fitted them to its levels and r²SCAN's", "program": "The DFT code and BoltzTraP2 26.3.1", "known_error": "In our only tests with gaps over 1 eV in r²SCAN, on three oxides and TiCoSb, whose gaps reach 2.2 eV, it fell short of all 14 measured coefficients, typically by a third."}, "notes": ["BoltzTraP2 interpolated the bands from 59 k-points that symmetry leaves distinct, and misses further points near the edges by about 5 meV.", "Each mass is that of one parabolic band with as many electrons and the same conductivity or Seebeck coefficient.", "The values without an axis are for grains of all orientations side by side.", "While one sign of carrier conducts, the coefficient depends on how the relaxation time changes with energy, and not on its length. The second set of values has scattering in proportion to the density of states, which in doped crystals missed measurements by more, nearly always falling short, and sometimes had the wrong sign.", "Doping only moves the Fermi level in the static crystal's bands, which is crude at 10²¹ per cm³. Phonon drag and polarons are left out, and whether the crystal can be so doped or so heated isn't calculated.", "The remaining notes are on the crystal's structure and ground state.", "The gap in r²SCAN+rVV10 is typically 20 to 30% too narrow, by our tests."], "values": {"net_doping_per_cm3": [1e+18, 1e+19, 1e+20, 1e+21], "seebeck_coefficient_microvolt_per_K": {"300 K": [-293, -118, -66, -50], "600 K": [-419, -237, -136, -85], "900 K": [-553, -362, -210, -110]}, "seebeck_coefficient_with_scattering_by_density_of_states_microvolt_per_K": {"300 K": [-245, -87, 79, 6], "600 K": [-345, -157, 5, 90], "900 K": [-439, -244, -63, 82]}, "seebeck_coefficient_by_axis_microvolt_per_K": {"a": {"300 K": [-290, -119, -76, -62], "600 K": [-426, -246, -155, -100], "900 K": [-572, -381, -231, -122]}, "b": {"300 K": [-301, -123, -87, -44], "600 K": [-438, -256, -156, -76], "900 K": [-572, -380, -222, -102]}, "c": {"300 K": [-286, -110, 9, -16], "600 K": [-382, -194, -51, -76], "900 K": [-487, -293, -130, -112]}}, "conductivity_over_relaxation_time_1e18_per_ohm_m_s": {"300 K": [0.14, 1.4, 6.2, 20], "600 K": [0.096, 0.87, 4.7, 19], "900 K": [0.047, 0.45, 3.3, 17]}, "conductivity_over_relaxation_time_by_axis_1e18_per_ohm_m_s": {"a": {"300 K": [0.12, 1.2, 5.6, 23], "600 K": [0.087, 0.79, 4.5, 22], "900 K": [0.045, 0.43, 3.3, 20]}, "b": {"300 K": [0.16, 1.7, 9.6, 35], "600 K": [0.12, 1.1, 7.0, 31], "900 K": [0.065, 0.62, 4.9, 26]}, "c": {"300 K": [0.13, 1.3, 3.4, 2.0], "600 K": [0.079, 0.69, 2.6, 3.2], "900 K": [0.03, 0.28, 1.7, 3.9]}}, "undoped_seebeck_coefficient_microvolt_per_K": {"900 K": -492}, "undoped_seebeck_coefficient_with_scattering_by_density_of_states_microvolt_per_K": {"900 K": -772}, "undoped_seebeck_coefficient_by_axis_microvolt_per_K": {"a": {"900 K": -534}, "b": {"900 K": -418}, "c": {"900 K": -610}}, "undoped_conductivity_over_relaxation_time_1e18_per_ohm_m_s": {"900 K": 0.00082}, "undoped_conductivity_over_relaxation_time_by_axis_1e18_per_ohm_m_s": {"a": {"900 K": 0.00078}, "b": {"900 K": 0.0012}, "c": {"900 K": 0.00048}}, "undoped_carriers_of_each_sign_per_cm3": {"900 K": 1.4e+16}, "fermi_level_above_the_conduction_band_bottom_eV": {"300 K": [-0.02, 0.07, 0.23, 0.36], "600 K": [-0.12, 0.01, 0.17, 0.34], "900 K": [-0.28, -0.1, 0.09, 0.31]}, "conductivity_mass_in_electron_masses": {"300 K": [0.2, 0.2, 0.46, 1.4], "600 K": [0.29, 0.32, 0.6, 1.5], "900 K": [0.6, 0.63, 0.85, 1.7]}, "seebeck_mass_in_electron_masses": {"300 K": [0.21, 0.2, 0.49, 1.7], "600 K": [0.28, 0.3, 0.57, 1.5], "900 K": [0.53, 0.55, 0.75, 1.4]}, "highest_power_factor_over_relaxation_time_1e10_W_per_m_K2_s": {"300 K": 6.0, "600 K": 15, "900 K": 21}, "doping_at_that_power_factor_per_cm3": {"300 K": 5e+20, "600 K": 7e+20, "900 K": 6e+20}, "seebeck_coefficient_at_that_power_factor_microvolt_per_K": {"300 K": -66, "600 K": -101, "900 K": -132}, "with_a_coefficient_of_at_least_100_microvolt_per_K": {"highest_power_factor_over_relaxation_time_1e10_W_per_m_K2_s": {"300 K": 2.0}, "doping_at_that_power_factor_per_cm3": {"300 K": 7e+18}, "seebeck_coefficient_at_that_power_factor_microvolt_per_K": {"300 K": -142}}, "gap_of_these_bands_eV": 1.38}, "structure": {"cell": {"a": 8.126, "b": 4.536, "c": 17.212}, "sites": [["Sr", "4c", 0.0178, 0.25, 0.106], ["Sr", "4c", 0.1425, 0.25, 0.7172], ["Sr", "4c", 0.369, 0.25, 0.9363], ["As", "4c", 0.1537, 0.25, 0.3007], ["As", "4c", 0.2681, 0.25, 0.5448]], "relaxed_in": "r²SCAN+rVV10", "starting_structure": "a guess, made by putting other elements into another crystal's structure, and relaxing or resizing it with learned potentials"}, "ground_state": {"method": "r²SCAN+rVV10", "program": "dft", "energy_above_hull_meV_per_atom": 0, "magnetic_order": "none"}, "notes_on_the_results": {"notes": ["The bands are r²SCAN's, corrected by a fit to HSE06's own levels at 47 k-points. Near the edges the fit misses a point that is left out of it by about 13 meV, on average.", "The bands have a gap of 1.38 eV, against a gap of 1.20 eV in r²SCAN with spin–orbit coupling.", "Within 0.3 eV of their bottom, the conduction bands have minima at Γ (one valley), at Γ (one valley, 0.22 eV higher) and at the zone-boundary point k = (0, 0.5, 0.5) (one valley, shared by 2 bands, 0.28 eV higher). Here k is in the reciprocal axes of the conventional cell. Near the conduction band's bottom the fit misses one of HSE06's own levels by 37 meV, so a valley there may be only the fit's, and the electrons' masses and coefficients may be well off. Valleys with a barrier of under 15 meV between them count as one.", "The undoped values hang on the gap, and the coefficient above all on the assumption that electrons and holes have the same relaxation time. At 900 K they hold only for a perfect crystal, since a real one's defects can outnumber so few carriers. At 300 and 600 K the gap is too wide for the sums to give them.", "The highest power factor is sought among the dopings of 10¹⁷ to 10²¹ per cm³ that give the coefficient the carriers' own sign, and leave the Fermi level within 0.5 eV of the gap. At 300 K its coefficient is under 100 μV/K in size, so the carriers' own conduction of heat would leave a poor thermoelectric."]}, "run_times": {"this_property": ["r²SCAN single point, 2 runs (20 atoms): 15 s (16 k-points) and 33 s (64 k-points) on 4 vCPUs (AMD EPYC).", "r²SCAN single point with band energies (20 atoms, 16 k-points, bands at 45 k-points): 21 s on 16 vCPUs (AMD EPYC).", "r²SCAN single point with band energies (20 atoms, 16 k-points, bands at 4 k-points): 16 s on 4 vCPUs (AMD EPYC).", "r²SCAN+SOC single point with band energies, 7 runs (20 atoms, 16 k-points): from 9 s (bands at 2 k-points) to 54 s (bands at 4 k-points) on 16 vCPUs, summing to 3.7 min.", "Gaussian-process model of a hybrid's correction to the bands, 4 runs: 1 to 2 s each on 4 vCPUs (Intel Xeon), summing to 7 s.", "HSE06+SOC single point with band energies, 7 runs (20 atoms, 8 k-points, bands at 6 k-points, light settings): 2.5 to 10 min each on 32 vCPUs (Intel Xeon), summing to 34 min.", "BoltzTraP2, band interpolation and Boltzmann transport (20 atoms, 24 bands, 59 irreducible k-points): 8 s on 4 vCPUs (Intel Xeon).", "BoltzTraP2, band interpolation and search for valleys (20 atoms, 24 bands, 59 irreducible k-points): 4 s on 4 vCPUs (Intel Xeon).", "Together these used 19 vCPU-hours."]}}